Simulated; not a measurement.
{"formula": "RaLuAgS3", "space_group": "C2/m", "property": "refractive index and optical absorption", "method": {"name": "r²SCAN by independent particles, moved to HSE06's gap, without excitons, local fields, phonons or spin–orbit coupling", "program": "dft", "known_error": "In our tests on 54 crystals with direct gaps over 1.2 eV, it missed the refractive index measured below the gap by 3% on average, while Abbe numbers were about a quarter too high, and absorption near the edge was often only half the measured."}, "notes": ["The onsets share the error of HSE06's gap. In our tests on 80 compounds of Cu or Ag, HSE06 missed the measured gap by 0.35 eV on average, and was usually too narrow.", "Coordinates of k are in the reciprocal axes of the conventional cell.", "The remaining notes are on the crystal's structure and ground state.", "Nearly all the compounds of Ra from which the hull is built are copies of like elements' compounds, so a missing competing phase is likelier than usual.", "r²SCAN puts Cu's and Ag's filled d levels too high, so such a compound's gap is typically 0.6 to 1.1 eV too narrow, and can close."], "caution": "Some of these results are doubtful; see the notes after them.", "values": {"refractive_index_at_long_wavelengths": 2.41, "electronic_permittivity": 5.81, "refractive_index_at_589_nm": 2.58, "refractive_index_at_589_nm_by_polarisation": {"perpendicular to the bc plane": 2.53, "along c": 2.58, "along b": 2.62}, "birefringence_at_long_wavelengths": 0.024, "birefringence_at_589_nm": 0.093, "abbe_number": null, "onset_of_direct_absorption_at_1_per_μm_eV": 2.63, "onset_above_band_gap_eV": 0.62, "onset_of_direct_absorption_at_10_per_μm_eV": 3.6, "direct_absorption_at_589_nm_per_μm": 0.045, "efficiency_of_an_ideal_solar_cell_0.5_μm_thick_by_direct_absorption_percent": 11.5}, "structure": {"cell": {"a": 17.516, "b": 4.043, "c": 8.668, "beta": 102.3}, "sites": [["Ag", "4i", 0.0166, 0, 0.7096], ["Ra", "4i", 0.3623, 0, 0.9299], ["Lu", "4i", 0.3369, 0, 0.424], ["S", "2a", 0, 0, 0], ["S", "2d", 0, 0.5, 0.5], ["S", "4i", 0.1734, 0, 0.7877], ["S", "4i", 0.1765, 0, 0.3752]], "relaxed_in": "r²SCAN", "starting_structure": "a guess, made by putting other elements into another crystal's structure, with its cell estimated from like compounds, by learned potentials and a fit to DFT's volumes"}, "ground_state": {"method": "r²SCAN", "program": "dft", "energy_above_hull_meV_per_atom": 25, "magnetic_order": "none"}, "notes_on_the_results": {"notes": ["Every transition is moved up by 0.60 eV, which makes the least direct gap 2.06 eV, as in HSE06. The band gap in HSE06 is 2.00 eV, and without phonons nothing is absorbed between the two.", "The transition across r²SCAN's least direct gap, at the zone-boundary point k = (1, 0, 0), is forbidden or nearly so: its Kane energy 2|p|²/m is under 0.01 eV. The first transition at that point whose mean Kane energy is 1 eV or more lies 1.66 eV higher.", "Direct absorption that is under 1 per μm, but can still matter in a thick piece, begins at the least direct gap of 2.06 eV.", "Some polarisation reaches 1 per μm at 2.17 eV, and at 3.05 eV all of them do, a spread of 0.89 eV. The first polarisation lies along b and the last at 29° from a, 90° apart. In between, the strongest absorption falls back to 1.5 per μm, at 2.38 eV.", "Up to 9 eV, the mean ε₂, smoothed by 0.1 eV, has peaks of 6.7 at 5.3 eV and 7.2 at 6.8 eV.", "Light of 589 nm lies above the direct gap, so the index there is the real part of a complex one, which we haven't tested and which can change fast with the wavelength. The mean index rises by 0.1272 from 656 to 486 nm, for an Abbe number of 12.4, which doesn't count, since the crystal absorbs at or near those wavelengths.", "Sunlight (AM1.5G) offers 14.5 mA/cm² above the band gap of 2.00 eV, of which a film 500 nm thick on a mirror, with no reflection at its front, absorbs 7.4 by direct transitions. With only the radiative loss of a perfect absorber with that gap, a film's efficiency would be 11.5%."]}, "run_times": {"this_property": ["HSE06 single point with band energies (12 atoms, 60 k-points, bands at 3 k-points): 58 s on 32 vCPUs (Intel Xeon).", "r²SCAN single point with independent-particle optics, 2 runs (12 atoms, 80 k-points): 83 s (1 k-point for the optics, 39 empty bands) and 18 min (75 empty bands, k·p interpolation between the k-points) on 4 vCPUs (Intel Xeon).", "Together these used 1.8 vCPU-hours."]}}